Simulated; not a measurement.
{"formula": "La2Pt4AuSi3", "space_group": "P-4m2", "property": "Bader charges", "method": {"name": "r²SCAN, with Bader's analysis of the density", "program": "our DFT code", "known_error": "In our tests on over 100 crystals, our DFT code's and VASP's mean charges of an element differed by 0.01 e in the median, and by about 0.3 e at most, in perchlorates, where our DFT code's match a calculation with all the electrons."}, "notes": ["Sites are numbered by element in the order of the structure's list, and are given only where an element's atoms differ by 0.05 e or more.", "A Bader charge is not an oxidation state: in a salt it's usually smaller, and in an alloy it also counts how the atoms share the space.", "Our own script averages the atoms' charges, and gives any maximum of the density on a bond between two like atoms of a non-metal or metalloid to those atoms.", "Electrons between the atoms, as in an electride, count as an atom's unless the density has a maximum there.", "The values leave out spin–orbit coupling."], "structure": {"cell": {"a": 4.324, "c": 10.204}, "sites": [["La", "2g", 0, 0.5, 0.2552], ["Pt", "1a", 0, 0, 0], ["Pt", "1b", 0.5, 0.5, 0], ["Pt", "2g", 0, 0.5, 0.6501], ["Au", "1c", 0.5, 0.5, 0.5], ["Si", "1d", 0, 0, 0.5], ["Si", "2g", 0, 0.5, 0.8799]], "relaxed_in": "r²SCAN", "starting_structure": "a calculated one from the Alexandria database"}, "values": {"mean_charges_e": {"La": 1.7, "Pt": -1.31, "Au": -0.45, "Si": 0.76}, "charges_of_unlike_sites_e": {"Pt1": -1.25, "Pt2": -1.27, "Pt3": -1.36, "Si1": 0.21, "Si2": 1.04}, "mean_basin_volumes_Å3": {"La": 20.2, "Pt": 23.0, "Au": 19.8, "Si": 12.9}}, "ground_state": {"method": "r²SCAN", "program": "our DFT code", "energy_above_hull_meV_per_atom": 87, "magnetic_order": "none"}, "run_times": {"this_property": ["Our DFT code, r²SCAN single point with Bader charges (10 atoms, 486 k-points): 48 s on 4 vCPUs (Intel Xeon)."]}}